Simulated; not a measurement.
{"material": "amorphous SiO₂/largely crystalline HfO₂ with an oxide layer of 50% Ba and 50% Th", "family": "dipole layers between amorphous silica and largely crystalline hafnia", "design": {"dopant": "Ba", "codopant": "Th", "share": 50}, "added_cations_1e14_per_cm2": {"Ba": 3.63, "Th": 3.63}, "method": "Learned potentials made this structure. NEP89 quenched the two films, and PET-MAD relaxed them, and then, with every mass set to 25 u, melted the middle of the stack at 5000 K, held it at 3200 K for 4.5 ps, cooled it to 1400 K in 9 ps and then to 100 K, and relaxed it. r²SCAN at 500 eV (PAW, Γ point, dipole correction) then relaxed it for up to 12 steps, towards 0.12 eV/Å. Atoms tagged 0 stayed where the potentials put them, and those tagged 2 moved as one body. The undoped stacks' and crystalline oxides' values were calculated beforehand in the DFT code, with the same PAW files. A threshold shift is the vacuum step of a blank, which is the same stack with a layer of HfO₂, less this stack's.", "check_against_measurements": "This method missed its check: for six elements, differences between mean shifts were 0.32 V off, where 0.25 was allowed and predicting no change gives 0.44. That supports a large change's direction, and not its size. The other quantities are unchecked. No measured shift was compared for Ba. No measured shift was compared for Th.", "limits": "There is no silicon channel, gate metal or fixed charge, and the layer was put at the interface by hand. The potentials have no explicit long-range electrostatics. PET-MAD's energies favour large dipoles more than r²SCAN's do, so it probably exaggerates differences between layers. The slab's free faces can set its gap. The melt's height is fixed by an assumed volume for each oxide, which the added thickness mostly repeats.", "note": "This is one small glass. Its step scatters from glass to glass by 0.6 to 1.2 V, depending on the layer, so only the mean of many is a prediction. A state's shares are as the DFT code divides it among the atoms, and another division would give other shares.", "zero_of_the_shifts": "The blank only adds HfO₂ to HfO₂, which should shift nothing, yet its vacuum step lies 0.26 ± 0.05 V from that of the stack with no layer, for an unknown cause. So the zero of these shifts is unsure by about that much, and those from the blank were mostly more negative than the measured ones.", "threshold_shift_of_all_cells_V": {"mean": -1.018, "standard_error": 0.074, "cells": 128, "mean_from_the_stack_with_no_layer": -0.753}, "r2SCAN": {"vacuum_step_hafnia_less_silica_eV": -1.875, "slab_gap_eV": 3.28, "highest_filled_state_shares": {"O": 0.95, "Si": 0.04, "Hf": 0.0, "Ba": 0.01, "Th": 0.0}, "lowest_empty_state_shares": {"O": 0.42, "Si": 0.0, "Hf": 0.51, "Ba": 0.0, "Th": 0.07}, "threshold_shift_V": 0.305, "largest_force_left_eV_per_angstrom": 0.226, "dopants": {"Ba": {"effective_coordination_number": 5.41, "oxygen_bond_angstrom": 2.734, "share_of_its_oxygens_on_Si": 0.55, "share_of_its_oxygens_on_Hf": 0.45}, "Th": {"effective_coordination_number": 5.57, "oxygen_bond_angstrom": 2.341, "share_of_its_oxygens_on_Si": 0.14, "share_of_its_oxygens_on_Hf": 0.81}}, "Si_O_Si_bridges": 43, "oxygens_on_one_Si": 10, "O_O_bonds": 0}, "structure_from_the_learned_potentials": {"cell_angstrom": [10.5, 10.5, 30.0], "elements": "O Si Si O O Si Si O O Si O O O O O O Si Si O O O O O Si O O O O O Si O O Si Si Si O O O O O Si O Si O O Si O Si O O O O O O Si Si Si O Si O Si O O O O O Si Si Si O O O O O O O Hf O O Hf Hf O Hf O Hf O O Hf O O O Hf O O Hf O Hf O O Hf O O O O Hf O O O Hf Hf O O O Hf O Hf O Hf O O O Hf O Hf O Hf O O O Hf O O Hf O O Hf O Hf O O O Hf O O Ba O O Ba O O O O O Th Ba Ba O O Th Th O O Th O", "tags": "01110110100100100000110011110000010110001101001101000110001101001101100012212112121121211212222111121122221221122221211121122112121112212211212211111111111111111111", "positions_angstrom": [[3.617, 1.126, 7.499], [10.447, 2.764, 11.084], [8.045, 1.129, 11.933], [8.003, 0.833, 10.344], [2.63, 7.328, 5.672], [6.801, 5.79, 11.88], [2.767, 1.825, 11.552], [6.095, 4.151, 5.91], [7.089, 6.761, 13.117], [1.507, 3.139, 6.295], [9.418, 0.23, 6.126], [1.882, 8.052, 10.152], [2.141, 4.634, 6.056], [0.182, 6.115, 6.118], [6.033, 2.891, 10.285], [10.441, 2.784, 5.963], [6.279, 2.517, 6.1], [1.749, 6.162, 6.448], [7.219, 9.412, 6.978], [8.988, 1.961, 8.049], [4.644, 8.603, 11.242], [9.203, 2.37, 12.123], [2.459, 2.173, 5.398], [8.832, 9.543, 7.079], [6.135, 4.373, 12.477], [2.053, 6.364, 12.45], [8.126, 5.451, 10.965], [2.692, 0.351, 12.203], [9.32, 8.074, 6.683], [2.61, 7.685, 8.768], [4.846, 8.746, 6.439], [6.202, 2.205, 7.699], [6.778, 5.261, 6.9], [10.09, 9.525, 17.212], [9.443, 6.507, 7.054], [10.484, 1.489, 10.069], [6.61, 1.778, 12.491], [1.699, 2.822, 7.89], [9.465, 6.393, 8.686], [7.808, 2.2, 5.648], [1.299, 7.382, 11.516], [5.753, 6.282, 10.776], [3.26, 8.761, 6.216], [10.298, 6.785, 11.148], [5.09, 1.649, 5.383], [9.194, 1.832, 6.424], [2.895, 1.62, 9.976], [1.722, 9.909, 13.146], [9.324, 9.931, 8.578], [10.251, 4.205, 10.344], [3.969, 6.852, 9.082], [2.619, 8.9, 7.694], [6.53, 4.688, 8.4], [0.879, 8.772, 12.36], [5.677, 2.966, 11.848], [3.077, 2.262, 8.526], [6.088, 8.315, 7.345], [6.265, 6.781, 6.855], [9.525, 5.704, 10.204], [1.413, 2.738, 11.866], [3.602, 1.123, 5.868], [4.078, 2.648, 12.132], [8.343, 5.433, 6.555], [1.749, 6.509, 8.056], [8.27, 10.418, 12.931], [10.418, 0.502, 16.594], [5.746, 3.326, 8.777], [9.202, 0.898, 9.246], [5.065, 7.587, 10.11], [5.972, 8.356, 8.978], [3.092, 10.142, 5.366], [4.138, 3.494, 8.626], [2.633, 9.298, 14.356], [0.25, 7.976, 22.611], [0.298, 9.727, 24.566], [1.429, 2.442, 16.026], [1.664, 9.726, 23.091], [4.158, 9.97, 20.363], [8.526, 9.325, 17.511], [6.913, 2.719, 23.109], [0.511, 7.827, 20.142], [5.502, 0.974, 22.621], [5.672, 0.883, 20.388], [0.915, 4.032, 18.638], [9.505, 4.47, 24.201], [3.861, 3.755, 17.529], [8.357, 9.723, 24.631], [0.068, 4.297, 20.597], [6.59, 0.452, 15.878], [8.024, 4.469, 22.823], [3.959, 5.24, 20.126], [6.913, 6.22, 23.109], [3.1, 9.724, 24.625], [8.359, 6.223, 24.631], [1.664, 2.725, 23.088], [7.326, 10.304, 20.86], [7.79, 6.673, 19.26], [8.23, 6.351, 17.228], [0.752, 0.425, 13.947], [6.916, 9.721, 23.105], [9.142, 5.177, 19.455], [6.101, 7.932, 18.794], [5.543, 2.719, 24.582], [5.497, 4.469, 22.623], [1.663, 6.226, 23.091], [2.779, 7.976, 22.807], [9.075, 7.904, 20.11], [8.027, 7.971, 22.818], [9.503, 7.972, 24.201], [5.759, 4.295, 20.404], [6.602, 6.19, 20.951], [5.499, 7.965, 22.622], [8.358, 2.719, 24.634], [9.505, 0.972, 24.2], [5.544, 6.218, 24.582], [2.006, 0.572, 15.595], [0.247, 4.474, 22.61], [2.444, 10.144, 19.18], [9.764, 1.143, 19.081], [0.55, 9.312, 18.515], [0.3, 2.725, 24.567], [6.608, 9.471, 17.235], [6.78, 2.604, 20.991], [4.246, 4.473, 24.203], [5.542, 9.722, 24.572], [2.904, 3.558, 19.288], [1.206, 6.113, 20.977], [2.781, 0.973, 22.805], [9.359, 2.806, 21.136], [4.246, 7.972, 24.203], [2.199, 1.594, 18.667], [4.534, 2.599, 19.972], [9.229, 0.938, 20.896], [2.777, 4.478, 22.807], [0.299, 6.223, 24.568], [9.988, 5.329, 17.387], [0.252, 0.979, 22.609], [4.247, 0.972, 24.202], [1.363, 9.625, 20.886], [1.687, 3.067, 20.947], [8.03, 0.972, 22.814], [0.326, 2.235, 17.716], [3.1, 2.724, 24.618], [3.1, 6.226, 24.622], [2.364, 4.572, 14.23], [6.083, 8.074, 15.955], [2.816, 8.011, 19.103], [9.15, 8.088, 13.768], [5.764, 0.516, 18.398], [2.736, 9.875, 17.12], [0.613, 6.743, 18.354], [3.757, 1.363, 15.112], [6.352, 5.024, 18.642], [5.076, 2.101, 16.676], [8.597, 1.928, 14.944], [5.248, 9.364, 13.471], [9.42, 3.422, 16.934], [0.101, 8.545, 16.026], [2.071, 7.52, 16.728], [4.541, 7.58, 20.403], [3.764, 6.241, 16.001], [0.716, 5.788, 15.874], [5.912, 5.789, 16.465], [6.28, 3.722, 15.744]]}, "structure_after_r2SCAN": {"cell_angstrom": [10.5, 10.5, 30.0], "elements": "O Si Si O O Si Si O O Si O O O O O O Si Si O O O O O Si O O O O O Si O O Si Si Si O O O O O Si O Si O O Si O Si O O O O O O Si Si Si O Si O Si O O O O O Si Si Si O O O O O O O Hf O O Hf Hf O Hf O Hf O O Hf O O O Hf O O Hf O Hf O O Hf O O O O Hf O O O Hf Hf O O O Hf O Hf O Hf O O O Hf O Hf O Hf O O O Hf O O Hf O O Hf O Hf O O O Hf O O Ba O O Ba O O O O O Th Ba Ba O O Th Th O O Th O", "tags": "01110110100100100000110011110000010110001101001101000110001101001101100012212112121121211212222111121122221221122221211121122112121112212211212211111111111111111111", "positions_angstrom": [[3.617, 1.126, 7.499], [10.454, 2.808, 11.047], [8.078, 1.175, 11.917], [8.014, 0.84, 10.339], [2.63, 7.328, 5.672], [6.814, 5.833, 11.974], [2.774, 1.906, 11.507], [6.095, 4.151, 5.91], [7.038, 6.623, 13.371], [1.507, 3.139, 6.295], [9.418, 0.23, 6.126], [1.861, 8.151, 10.1], [2.141, 4.634, 6.056], [0.182, 6.115, 6.118], [6.104, 2.902, 10.259], [10.441, 2.784, 5.963], [6.279, 2.517, 6.1], [1.749, 6.162, 6.448], [7.219, 9.412, 6.978], [8.988, 1.961, 8.049], [4.572, 8.694, 11.188], [9.191, 2.444, 12.076], [2.459, 2.173, 5.398], [8.832, 9.543, 7.079], [6.176, 4.377, 12.448], [2.212, 6.476, 12.315], [8.171, 5.598, 11.09], [2.777, 0.419, 12.133], [9.32, 8.074, 6.683], [2.61, 7.685, 8.768], [4.846, 8.746, 6.439], [6.202, 2.205, 7.699], [6.778, 5.261, 6.9], [10.061, 10.214, 16.91], [9.443, 6.507, 7.054], [10.487, 1.511, 10.061], [6.619, 1.817, 12.446], [1.699, 2.822, 7.89], [9.465, 6.393, 8.686], [7.808, 2.2, 5.648], [1.344, 7.47, 11.475], [5.786, 6.412, 10.899], [3.26, 8.761, 6.216], [10.361, 6.829, 11.139], [5.09, 1.649, 5.383], [9.194, 1.832, 6.424], [2.883, 1.608, 9.951], [1.735, 10.043, 13.056], [9.324, 9.931, 8.578], [10.214, 4.249, 10.329], [3.969, 6.852, 9.082], [2.619, 8.9, 7.694], [6.53, 4.688, 8.4], [0.923, 8.836, 12.358], [5.694, 2.998, 11.794], [3.077, 2.262, 8.526], [6.088, 8.315, 7.345], [6.265, 6.781, 6.855], [9.541, 5.767, 10.226], [1.429, 2.812, 11.798], [3.602, 1.123, 5.868], [4.102, 2.726, 12.021], [8.343, 5.433, 6.555], [1.749, 6.509, 8.056], [8.262, 10.476, 12.92], [10.316, 1.193, 16.278], [5.746, 3.326, 8.777], [9.21, 0.901, 9.242], [5.046, 7.635, 10.122], [5.972, 8.356, 8.978], [3.092, 10.142, 5.366], [4.138, 3.494, 8.626], [2.633, 9.569, 14.327], [0.207, 8.744, 22.232], [0.255, 10.495, 24.186], [1.259, 3.054, 15.62], [1.621, 10.494, 22.711], [4.116, 10.706, 20.047], [8.496, 9.968, 17.17], [6.87, 3.487, 22.73], [0.457, 8.575, 19.794], [5.459, 1.742, 22.241], [5.63, 1.606, 20.025], [0.872, 4.758, 18.268], [9.462, 5.238, 23.822], [3.535, 4.395, 17.023], [8.314, 10.491, 24.252], [0.049, 5.063, 20.223], [6.394, 1.121, 15.57], [7.981, 5.237, 22.443], [3.964, 5.942, 19.692], [6.87, 6.988, 22.73], [3.057, 10.492, 24.246], [8.316, 6.991, 24.252], [1.621, 3.493, 22.709], [7.27, 11.043, 20.515], [7.762, 7.389, 18.815], [8.288, 7.064, 16.772], [0.752, 0.669, 13.654], [6.873, 10.489, 22.725], [9.112, 5.91, 19.076], [6.061, 8.635, 18.372], [5.5, 3.487, 24.202], [5.454, 5.236, 22.243], [1.62, 6.994, 22.711], [2.736, 8.744, 22.427], [9.024, 8.594, 19.73], [7.984, 8.739, 22.438], [9.46, 8.74, 23.821], [5.781, 5.037, 19.94], [6.578, 6.931, 20.53], [5.456, 8.732, 22.243], [8.315, 3.487, 24.255], [9.462, 1.74, 23.82], [5.501, 6.985, 24.202], [1.859, 1.184, 15.274], [0.204, 5.242, 22.23], [2.404, 10.888, 18.862], [9.595, 1.927, 18.699], [0.492, 10.092, 18.24], [0.257, 3.493, 24.187], [6.594, 10.113, 16.857], [6.742, 3.341, 20.606], [4.203, 5.241, 23.824], [5.499, 10.489, 24.193], [2.868, 4.302, 18.895], [1.187, 6.863, 20.612], [2.738, 1.741, 22.425], [9.334, 3.594, 20.806], [4.203, 8.74, 23.824], [2.102, 2.319, 18.347], [4.61, 3.323, 19.306], [9.154, 1.742, 20.535], [2.734, 5.246, 22.428], [0.256, 6.991, 24.188], [10.042, 6.051, 17.043], [0.209, 1.747, 22.23], [4.204, 1.74, 23.822], [1.322, 10.372, 20.554], [1.67, 3.827, 20.573], [7.987, 1.739, 22.435], [0.24, 2.946, 17.365], [3.058, 3.492, 24.238], [3.058, 6.994, 24.243], [2.576, 4.914, 14.239], [6.231, 8.729, 15.496], [2.803, 8.76, 18.752], [9.153, 8.292, 13.828], [5.754, 1.105, 18.082], [2.736, 10.641, 16.829], [0.618, 7.486, 18.016], [3.58, 2.019, 14.783], [6.383, 5.726, 18.197], [4.866, 2.664, 16.48], [8.294, 2.696, 14.741], [5.227, 9.861, 13.272], [9.384, 4.173, 16.573], [0.166, 9.24, 15.773], [2.169, 8.192, 16.371], [4.514, 8.307, 20.006], [3.923, 6.936, 15.68], [0.785, 6.489, 15.542], [6.078, 6.421, 15.842], [6.14, 4.186, 15.497]]}, "run_times": ["melt and quench of 2 cells with the learned potential PET-MAD, 64 runs (164 atoms): 2,105 to 6,146 s each on 4 vCPUs (AMD EPYC, Intel Xeon).", "r²SCAN relaxation, 128 runs (164 atoms): 163 to 2,644 s each on 16 vCPUs (AMD EPYC, Intel Xeon).", "HSE06 single point, 4 runs (164 atoms): 470 to 730 s each on 16 vCPUs (AMD EPYC, Intel Xeon)."]}